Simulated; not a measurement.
{"formula": "Sr2ZnSn3", "space_group": "Cm", "property": "relaxed structure and formation energy", "method": {"name": "r²SCAN", "program": "dft", "known_error": "On alloys and other crystals with few anions or none in our tests, it missed measured formation enthalpies by 0.05 eV per atom and volumes by 1.5% on average. Its competing phases and elements may have used any of our builds. Put on one zero, their energies agreed within 0.13 meV per atom in nine of ten, but about one magnetic run in fifty ended in another state."}, "notes": ["DFT took every step of the relaxation. No distortion of lower symmetry was looked for, except any that an order of spins or orbitals brings, so the crystal may be unstable against one.", "The values with spin–orbit coupling rest on a further run, with no atom moved. All the others leave it out.", "The hull is built from a list of measured and predicted phases of these elements, in the same method. Most of those were relaxed by a learned potential and then loosely by DFT, which in a few left the potential's cell as it was.", "The states at the Fermi level are averaged over about 0.1 eV.", "A label such as Sr1 counts that element's sites, in the structure's order.", "The formation energy is relative to fcc Sr (ferromagnetic in r²SCAN, unlike the real metal; the moments lower that metal by about 8 meV per Sr atom), hcp Zn and grey Sn.", "Our list of phases has no other structure of this formula, so none was compared.", "r²SCAN puts grey tin, the reference for Sn, about 0.1 eV per atom too far below white tin, the metal (against the real difference in Mehl et al., arXiv:2010.07168). So a metal's formation energy can be about 0.1 eV too high for each Sn atom, as our fit to measured intermetallics also finds, with a wide scatter. That changes its energy above the hull only where elemental Sn is a competing phase."], "caution": "Some of these results are doubtful; see the notes after them.", "structure": {"cell": {"a": 12.696, "b": 4.645, "c": 8.009, "beta": 129.12}, "sites": [["Sr", "2a", 0, 0, 0], ["Sr", "2a", 0.4886, 0, 0.4774], ["Zn", "2a", 0.2223, 0, 0.5418], ["Sn", "2a", 0.2787, 0, 0.9189], ["Sn", "2a", 0.7653, 0, 0.4418], ["Sn", "2a", 0.6946, 0, 0.0211]], "relaxed_in": "r²SCAN", "before_relaxation": {"source": "a calculated one from the Alexandria database", "space_group": "Cm", "cell": {"a": 12.068, "b": 4.684, "c": 8.153, "beta": 128.64}, "sites": [["Sr", "2a", 0, 0, 0], ["Sr", "2a", 0.4585, 0, 0.5406], ["Zn", "2a", 0.0995, 0, 0.4535], ["Sn", "2a", 0.2468, 0, 0.88], ["Sn", "2a", 0.718, 0, 0.4548], ["Sn", "2a", 0.767, 0, 0.1257]]}}, "values": {"formation_energy_eV_per_atom": -0.562, "energy_above_hull_meV_per_atom": 50, "cohesive_energy_eV_per_atom": 3.04, "band_gap_eV": 0.0, "states_at_fermi_level_per_eV_per_atom": 0.27, "unenhanced_sommerfeld_coefficient_mJ_per_K2_per_mol_of_atoms": 0.63, "density_g_per_cm3": 5.41, "volume_Å3_per_atom": 30.53, "magnetic_order": "none", "formation_energy_with_spin_orbit_eV_per_atom": -0.563, "band_gap_with_spin_orbit_eV": 0.0, "states_at_fermi_level_with_spin_orbit_per_eV_per_atom": 0.27, "dimensions_of_bonding": 3, "is_polar": true, "nearest_neighbours_Å": {"Zn–Sn": 2.62, "Sn–Sn": 2.88, "Sr–Sn": 3.32}, "neighbours": {"Sr1": "7 Sn at 3.32 to 3.77 Å and 1 Zn at 3.37 Å [2 more Sn at 3.98 to 3.99 Å]", "Sr2": "9 Sn at 3.38 to 3.93 Å and 3 Zn (2 at 3.54 and 1 at 3.73 Å)", "Zn": "3 Sn (2 at 2.62 and 1 at 2.63 Å) and 4 Sr (1 at 3.37, 2 at 3.54 and 1 at 3.73 Å)", "Sn1": "1 Zn at 2.63 Å, 2 Sn at 2.88 Å and 6 Sr at 3.38 to 3.98 Å", "Sn2": "2 Zn at 2.62 Å (125° apart), 1 Sn at 2.89 Å and 6 Sr at 3.47 to 3.77 Å", "Sn3": "3 Sn (2 at 2.88 and 1 at 2.89 Å) and 6 Sr (3 at 3.32 to 3.38 and 3 at 3.93 to 3.99 Å)"}, "lowest_mixture_of_other_formulas": [{"formula": "SrSn2", "space_group": "P6_3mc", "share_of_atoms": 0.5, "formation_energy_eV_per_atom": -0.604, "structure_is_by_analogy": true}, {"formula": "SrZnSn", "space_group": "P6_3/mmc", "share_of_atoms": 0.5, "formation_energy_eV_per_atom": -0.62, "structure_is_from": "the Materials Project"}], "energy_above_that_mixture_meV_per_atom": 50}, "notes_on_the_results": {"notes": ["The crystal's relaxation moved far from the starting structure.", "No moments survive from a start with parallel spins.", "It has no gap, as the valence and conduction bands overlap, by at least 0.50 eV.", "With spin–orbit coupling it has no gap, as the valence and conduction bands overlap by at least 0.59 eV. Without it there is none, as they overlap by at least 0.50 eV. The two overlaps come from different k-points, so a change in them needn't all be the coupling's."]}, "run_times": {"relaxation_and_ground_state": ["The learned potential PET-MAD, first guess at the structure, which DFT may not use (6 atoms): 12 s on 4 vCPUs (AMD EPYC).", "r²SCAN single point, 8 runs (6 atoms): from 16 s (192 k-points, light settings) to 42 s (480 k-points) on 4 vCPUs (Intel Xeon), summing to 3.5 min.", "r²SCAN relaxation, 2 runs (6 atoms, 240 k-points): 23 s (5 steps) and 26 s (11 steps) on 16 vCPUs (Intel Xeon).", "r²SCAN relaxation (6 atoms, 96 k-points, 7 steps): 59 s on 4 vCPUs (Intel Xeon).", "r²SCAN single point with band energies, 2 runs (6 atoms, 240 k-points): 23 s (bands at 1,179 k-points) and 27 s (bands at 314 k-points) on 16 vCPUs (Intel Xeon).", "r²SCAN single point with band energies, 2 runs (6 atoms, 240 k-points): 28 s (bands at 30 k-points) and 34 s (bands at 65 k-points) on 4 vCPUs (Intel Xeon).", "r²SCAN single point with density of states (6 atoms, 108 k-points, 864-point k-mesh for the density of states): 12 s on 16 vCPUs (Intel Xeon).", "r²SCAN+SOC single point with density of states (6 atoms, 108 k-points, 864-point k-mesh for the density of states): 71 s on 16 vCPUs (Intel Xeon).", "r²SCAN+SOC single point with band energies (6 atoms, 108 k-points, bands at 13 k-points): 15 s on 16 vCPUs (Intel Xeon).", "Together these used 76 vCPU-minutes."]}}